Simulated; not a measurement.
{"formula": "CaMn6As4", "space_group": "P-6m2", "property": "magnetic ground state among collinear orders", "method": {"name": "r²SCAN", "program": "dft", "known_error": "On metals of V to Ni other than oxides and halides in our tests, it told rightly whether a magnet has a net moment or is an antiferromagnet in 82 of 96, made strong magnets' net moments 14% too large on average, and gave moments to 13 of 22 that have no magnetic order. Its competing phases and elements may have used any of our builds. Put on one zero, their energies agreed within 0.13 meV per atom in nine of ten, but about one magnetic run in fifty ended in another state."}, "notes": ["The moments are spins alone, and a site's is that within a sphere whose radius is about 0.4 of its atom's shortest bond.", "A label such as Mn1 counts that element's sites, in the structure's order.", "The polarisation is averaged over about 0.1 eV.", "r²SCAN can give a metal moments that are too large, or that the real one lacks, and can choose the wrong order.", "r²SCAN's large moments on Mn made several metals' volumes over 5% too large in our tests."], "caution": "Some of these results are doubtful; see the notes after them.", "structure": {"cell": {"a": 7.5, "c": 3.903}, "sites": [["Ca", "1a", 0, 0, 0], ["Mn", "3j", 0.5409, 0.4591, 0], ["Mn", "3k", 0.2036, 0.7964, 0.5], ["As", "1c", "1/3", "2/3", 0], ["As", "3k", 0.8221, 0.1779, 0.5]], "relaxed_in": "r²SCAN", "starting_structure": "a calculated one from the Alexandria database"}, "values": {"magnetic_order": "ferrimagnetic", "kind_of_order_is_decided_in_this_method": false, "net_moment_μB_per_formula_unit": 0.0, "site_moments_μB": {"Mn1": 3.88, "Mn2": -3.71}, "spin_polarisation_at_fermi_level_percent": 100, "whole_band_gap_of_the_insulating_spin_eV": 0.47, "list_of_orders": [{"order": "spins opposed in 2/3 of the Mn2–Mn2 pairs at 2.79 Å, 2/3 of the Mn1–Mn1 pairs at 2.84 Å, 1/3 of the Mn1–Mn2 pairs at 2.97 Å and all at 4.63 Å", "energy_meV_per_magnetic_atom": -145}, {"order": "the ground state's order (spins opposed in none of the Mn2–Mn2 pairs at 2.79 Å, none of the Mn1–Mn1 pairs at 2.84 Å, all of the Mn1–Mn2 pairs at 2.97 Å and all at 4.63 Å)", "energy_meV_per_magnetic_atom": -138}, {"order": "spins opposed in 2/3 of the Mn2–Mn2 pairs at 2.79 Å, 2/3 of the Mn1–Mn1 pairs at 2.84 Å, 2/3 of the Mn1–Mn2 pairs at 2.97 Å and 2/3 at 4.63 Å", "energy_meV_per_magnetic_atom": -131}, {"order": "parallel spins", "energy_meV_per_magnetic_atom": 0}]}, "ground_state": {"method": "r²SCAN", "program": "dft", "energy_above_hull_meV_per_atom": 92}, "notes_on_the_results": {"notes": ["By their coarse meshes of k-points, the list's energies can be several meV off.", "The magnetic order is undecided, since the lowest states are too close to rank with confidence. One of them has a net moment of 0.6 μB per formula unit, and the values are for another. Spins are parallel out to 2.92 Å, and opposed in all of the Mn1–Mn2 pairs at 3.06 Å and in none of the Mn1–Mn1 pairs at 3.90 Å.", "This is the lowest state found from 15 collinear starts. The list's distances and energies, per Mn, are from rougher runs with fewer k-points, on the structure relaxed from parallel spins. With the two compared states relaxed and with the full k-points, this state lies 169 meV per Mn below parallel spins. The order that is lowest in the list ends 0.7 meV per Mn above this one. The list leaves out further states, from −129 up.", "By our own fit to the orders' energies, the couplings compete. So a non-collinear order, which this search leaves out, may be lower.", "It is a half-metal, with its gap in the spin of the negative moments.", "The ground state's bands, in r²SCAN, touch or overlap only slightly, and that functional can close a real gap."]}}